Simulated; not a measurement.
{"formula": "AgPbAsS3", "space_group": "P2_1/c", "property": "point defect", "of": {"defect": "As vacancy"}, "method": {"name": "HSE06 supercell at one k-point, with the atoms held where r²SCAN left them after a search in PBEsol, and corrected for its size", "program": "VASP 6.6.1, with our DFT code for the band gap and the permittivities, and pydefect 0.10.1 for the correction"}, "notes": ["Charges from +3 to −3 were calculated, in a supercell of 48 atoms whose images lie 9.6 Å apart. There, at one mean-value k-point, away from Γ, VASP relaxed 46 defect structures with PBEsol, and then, with r²SCAN, the best at each charge that the defect held. A relaxation stops, often at its first step in the second functional, once it is predicted to gain under 4 meV more in the first or 8 meV in the second, and that gain is counted. One that runs out of steps may have up to 50 meV left. The size correction (after Kumagai and Oba) uses a static permittivity of 19 to 32 by axis.", "Only the nearest neighbours are listed, so longer bonds may be left out.", "The remaining notes are on the crystal's structure and ground state.", "r²SCAN puts Cu's and Ag's filled d levels too high, so such a compound's gap is typically 0.6 to 1.1 eV too narrow, and can close.", "With spin–orbit coupling a gap in r²SCAN is usually too narrow, so it needn't be nearer the real one than the gap without."], "caution": "The crystal's structure or ground state is in some doubt; see the notes after the results.", "values": {"host_band_gap_eV": 2.09, "stable_charges": [2, 1, -1, -3], "transition_levels": [{"charges": "+2/+1", "above_valence_band_eV": 0.18, "below_conduction_band_eV": 1.9}, {"charges": "+1/-1", "above_valence_band_eV": 1.2, "below_conduction_band_eV": 0.89}, {"charges": "-1/-3", "above_valence_band_eV": 1.38, "below_conduction_band_eV": 0.71}]}, "structure": {"cell": {"a": 6.045, "b": 12.667, "c": 7.417, "beta": 90.12}, "sites": [["Ag", "4e", 0.1931, 0.2367, 0.3909], ["Pb", "4e", 0.2581, 0.5877, 0.3393], ["As", "4e", 0.2729, 0.5937, 0.8488], ["S", "4e", 0.0958, 0.1277, 0.6556], ["S", "4e", 0.2794, 0.0497, 0.1636], ["S", "4e", 0.381, 0.7159, 0.6434]], "relaxed_in": "r²SCAN", "starting_structure": "a measured one from the Crystallography Open Database"}, "ground_state": {"method": "r²SCAN", "program": "our DFT code", "energy_above_hull_meV_per_atom": 0, "magnetic_order": "none"}, "notes_on_the_results": {"notes": ["VASP then ran HSE06 on seven of the defect's structures and on the perfect cell, with the atoms held. Those are the states that were stable in r²SCAN or might become so, and the hybrid hasn't tested any other charge. The valence-band top is the perfect cell's highest level, moved by r²SCAN's step from its k-point to the true top, and the gap of 2.1 eV is HSE06's by our DFT code. These values leave out spin–orbit coupling, which narrows the ground state's gap by 0.20 eV.", "As the Fermi level rises through the gap, the defect's charge goes from +2 to +1, then −1, then −3. (+2/+1) lies 0.18 eV above the valence-band top and 1.90 eV below the conduction-band bottom. (+1/−1) lies 1.20 eV above the valence-band top and 0.89 eV below the conduction-band bottom. It takes more than one electron at once (negative U), and there the charge 0 lies 0.38 eV higher. (−1/−3) lies 1.38 eV above the valence-band top and 0.71 eV below the conduction-band bottom. It takes more than one electron at once (negative U), and there the charge −2 lies 0.56 eV higher.", "Counting from the valence-band top, the study from r²SCAN's energies, in the same gap, has (+2/+1) at 0.16 eV; (+1/−1) at 1.12 eV; (−1/−3) at 1.24 eV.", "At a charge of −3, its 3 nearest S (at first 2.27 Å away) move by up to 0.2 Å outwards and 0.1 Å inwards. At a charge of −1, one S atom nearby moves 1.7 Å towards the site, and then has 1 S at 2.09 Å. At a charge of +1, one S atom nearby moves 2.1 Å, into the empty site, and then has 2 S at 2.05 to 2.13 Å. At a charge of +2, with one unpaired electron and 71% of the atoms' spin on three S, one S atom nearby moves 2.3 Å, into the empty site, and then has 2 S at 2.02 Å.", "At a charge of +3, +1, −1, −2 and −3 at least one starting structure didn't settle, or rearranged the whole cell, and is left out. At a charge of −1 or above, the vacancy's holes can bond the anions around it in many ways. So further starting structures brought those anions together, or moved one towards the empty site. The most promising new structures, if any, were also relaxed in r²SCAN, and count where it finds them clearly lower. A still lower one isn't ruled out. That near the valence-band top, and at so high a charge, (+2/+1) may not lie in the gap at all, given the error of the correction for the cell's size.", "The remaining notes are on the crystal's structure and ground state.", "The ground state's band edges weren't searched for again with spin–orbit coupling, so its gap with that may be too wide."], "on_the_method": {"known_error": "This sort of defect wasn't checked systematically, but donors' levels deeper than 0.1 eV were 0.3 eV from measured ones on average, and anion vacancies' 0.5 eV."}}, "run_times": {"this_property": ["Our DFT code, r²SCAN single point (24 atoms, 18 k-points): 18 s on 4 vCPUs (Intel Xeon).", "Our DFT code, HSE06 single point with band energies (24 atoms, 18 k-points, bands at 3 k-points): 1.7 min on 32 vCPUs (Intel Xeon).", "Our DFT code, r²SCAN single point with band energies (24 atoms, 32 k-points, bands at 4 k-points): 9 s on 16 vCPUs (Intel Xeon).", "Our DFT code, r²SCAN DFPT Γ-point phonons, permittivity and Born charges with their ground state (24 atoms, 36 k-points, further k-points of its own for the field's response): 3.0 min on 16 vCPUs (Intel Xeon).", "pydefect, finite-size charge corrections, 55 runs: 2 to 3 s each on 4 vCPUs, summing to 1.9 min.", "Its runs, timed or not, include those on the perfect crystal, and the semilocal search for the defect's structures."]}}